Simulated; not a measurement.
{"formula": "CoAsS", "space_group": "Pmn2_1", "property": "point defect", "of": {"defect": "F on S's site"}, "method": {"name": "r²SCAN supercell at one k-point, searched from several starting structures in PBEsol, corrected for its size, and set against HSE06's band edges", "program": "VASP 6.6.1, with our DFT code for the band edges and the permittivity, and pydefect 0.10.1 for the correction", "known_error": "Twenty donors' levels were 0.15 eV from measured ones on average, but the seven deeper than 0.1 eV were 0.4 off and the worst 1.4; formation energies were 0.5 eV off for Schottky and Frenkel pairs, nearly all in halides, and a like calculation of neutral oxygen vacancies was 0.8 eV off; those tests had no host whose gap r²SCAN closes."}, "notes": ["F₂ is taken as no richer than at 1000 K and 1 bar, and all else is at 0 K.", "Only the nearest neighbours are listed, so longer bonds may be left out. HSE06 may make the gap of a non-magnetic compound of Co far too wide, as it does pyrite's by over 1 eV, so levels may lie nearer one edge or both than is given. The edges' error also passes into the formation energies of charged states, and of those with a shallow or localised carrier."], "caution": "Some of these results are doubtful; see the notes after them.", "values": {"host_band_gap_eV": 0.82, "stable_charges": [1, 0], "further_charges_may_be_stable": true, "transition_levels": [{"charges": "+1/0", "above_valence_band_eV": 0.8, "below_conduction_band_eV": 0.02, "kind": "shallow donor"}], "formation_energy_with_fermi_level_at_valence_band_top_eV": {"+1": 1.64, "0": 2.43}, "formation_energy_with_fermi_level_in_mid_gap_eV": 2.04, "growth_for_these_energies": {"favours_the_defect": "most", "chemical_potentials_from_elements_at_0_K_eV": {"F": -3.26, "S": -0.92}, "in_equilibrium_with": ["solid CoAs₂ from the Materials Project", "solid CoF₂ from the Materials Project"]}}, "structure": {"cell": {"a": 3.467, "b": 4.585, "c": 5.546}, "sites": [["Co", "2a", 0, 0.2388, 0], ["As", "2a", 0, 0.4585, 0.3758], ["S", "2a", 0, 0.0512, 0.6258]], "relaxed_in": "r²SCAN", "starting_structure": "a measured one from the Crystallography Open Database"}, "ground_state": {"method": "r²SCAN", "program": "our DFT code", "energy_above_hull_meV_per_atom": 0, "magnetic_order": "none"}, "notes_on_the_results": {"notes": ["Charges from +1 to −1 were calculated, in a supercell of 60 atoms whose images lie 10.0 Å apart. There, at one mean-value k-point, away from Γ, VASP relaxed ten defect structures with PBEsol, and then, with r²SCAN, the best at each charge that the defect held. A relaxation stops, often at its first step in the second functional, once it is predicted to gain under 4 meV more in the first or 8 meV in the second, and that gain is counted. One that runs out of steps may have up to 50 meV left. The size correction (after Kumagai and Oba) uses a static permittivity of 20 to 23 by axis. That permittivity may not be converged.", "Aligned by the mean electrostatic potential, HSE06's valence-band top lies 0.28 eV below r²SCAN's, and its conduction-band bottom 0.50 eV above r²SCAN's, whose gap is 0.04 eV with the supercell's settings. Since its bands meet or nearly do, r²SCAN's edges needn't be the same states as HSE06's, so whatever rests on them is rough. Unless it is said below, a deep level stays put while those edges move, so its depth changes by that edge's shift.", "The level (+1/0) is shallow: no deeper state of its electron was found by a search that began in PBEsol, and a hydrogen-like model with a calculated band mass of 0.84 free-electron masses binds it by roughly 0.023 eV.", "At a charge of +1, it has 3 Co at 2.14 to 2.52 Å and 1 As at 2.32 Å, where S had 3 Co at 2.25 to 2.29 Å and 1 As at 2.33 Å.", "This method can miss carriers that trap themselves on low-spin Co in its oxides, so it may miss one on Co here, and a shallow level may in truth be deep. At a charge of −1 the extra electrons spread widely from each of the search's usual starting structures that settled in PBEsol, whose conduction band lies too low. So four distorted starting structures were relaxed again at a k-point where that band lies 0.15 eV higher. None gave a settled structure with those electrons localised in the gap. A DX centre isn't ruled out.", "The remaining notes are on the crystal's structure and ground state.", "The crystal's relaxation began in space group P2_1 with 6 atoms in the primitive cell, and ended within 0.03 Å of the higher symmetry of space group Pmn2_1.", "In r²SCAN, a gap as narrow as this crystal's is often half the real one, or less."]}, "run_times": {"this_property": ["Our DFT code, r²SCAN single point (6 atoms, 96 k-points): 7 s on 4 vCPUs (AMD EPYC).", "Our DFT code, HSE06 single point with band energies (6 atoms, 192 k-points, bands at 5 k-points): 79 s on 16 vCPUs (AMD EPYC).", "Our DFT code, HSE06 single point (6 atoms, 192 k-points): 46 s on 16 vCPUs (AMD EPYC).", "Our DFT code, r²SCAN single point with band energies (6 atoms, 250 k-points, bands at 4 k-points): 9 s on 4 vCPUs (AMD EPYC).", "Our DFT code, r²SCAN DFPT Γ-point phonons, permittivity and Born charges with their ground state (6 atoms, 240 k-points, further k-points of its own for the field's response): 31 s on 16 vCPUs (AMD EPYC).", "pydefect, finite-size charge corrections, 9 runs: 2 s each on 4 vCPUs (AMD EPYC), summing to 18 s.", "Its runs, timed or not, include those on the perfect crystal, and any on an element, but not those behind its hull of competing phases."]}}